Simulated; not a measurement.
{"series": "Core levels after adsorption of the compounds MCp2 on hydroxylated α-Al₂O₃(0001), with 15.3 bridging OH per nm²", "what_changes": "the central atom M", "about": "These values are gathered from the members' own records, and the series may have further members that aren't given here. A pair of members is compared in the methods that have both. The methods disagree on it if two put it in opposite orders, each by more than any stated margin, and it's otherwise too close to tell if one is within that margin. Signs are counted likewise. A percentage is null where the mean size is within the margin. Agreement between methods doesn't show that they're right.", "quantities": [{"quantity": "shift of the named atom's line from the free molecule's, in eV", "methods_and_checks": ["Plane-wave PAW DFT in VASP 6.6.1, as the difference of total energies with and without a core hole, corrected on a surface for the hole's periodic images. Each functional takes the same structure, which r²SCAN+rVV10 in our DFT code relaxed, mostly from a learned potential's proposal. Each element's binding energies are tied to one measured line, so the functionals' agreement on their size shows little, and it's their changes between members that test them. The runs have a frozen core, and on our test molecules r²SCAN's 2p shifts of Al, Si, P and S were on average 6 to 7% larger than all-electron PySCF's, by up to 0.6 eV, and some metals' were off by as large a share or more. A small shift whose initial- and final-state parts nearly cancel can be off by a larger one. A member with unlike atoms of an element gives the sort that its note names. Unless the quantity names an element, that atom can be of another element from one member to the next, as the one that binds comes first. Outside metals each face has its own zero, its vacuum level, so a change of binding energy between faces includes that of their potentials, and spectra wouldn't show it as it stands. Members can differ in their site and coverage, and their own records have the known errors."], "members": [{"member": "MgCp2", "note": "2p3/2 of Mg in MgCp2, bonded to 3 C, and to 3 O of the surface; counted from free MgCp2's Mg bonded to 10 C; its own record has a doubt; its sort is unchecked against measurements", "r²SCAN": -2.84, "HSE06": -2.77, "PBEsol": -2.86}, {"member": "RuCp2", "note": "3d5/2 of Ru in RuCp2 (which has no bond to the surface), bonded to 10 C; counted from free RuCp2's Ru bonded to 10 C; its sort is unchecked against measurements", "r²SCAN": -0.83, "HSE06": -0.85, "PBEsol": -0.87}], "agreement": {"margin": 0.1, "all methods": {"on_each_member's_sign": {"agree": 2, "disagree": 0}, "on_each_pair's_order": {"agree": 1, "disagree": 0}}, "HSE06 against r²SCAN": {"on_each_member's_sign": {"agree": 2, "disagree": 0}, "on_each_pair's_order": {"agree": 1, "disagree": 0}, "mean_difference": 0.025, "mean_absolute_difference_as_percent_of_the_mean_size": 2.5, "mean_absolute_difference_in_changes_between_members_as_percent_of_their_mean_size": 4.5}, "PBEsol against r²SCAN": {"on_each_member's_sign": {"agree": 2, "disagree": 0}, "on_each_pair's_order": {"agree": 1, "disagree": 0}, "mean_difference": -0.03, "mean_absolute_difference_as_percent_of_the_mean_size": 1.6, "mean_absolute_difference_in_changes_between_members_as_percent_of_their_mean_size": 1.0}}}, {"quantity": "C 1s binding energy from the clean face's vacuum level, in eV", "methods_and_checks": ["Plane-wave PAW DFT in VASP 6.6.1, as the difference of total energies with and without a core hole, corrected on a surface for the hole's periodic images. Each functional takes the same structure, which r²SCAN+rVV10 in our DFT code relaxed, mostly from a learned potential's proposal. Each element's binding energies are tied to one measured line, so the functionals' agreement on their size shows little, and it's their changes between members that test them. The runs have a frozen core, and on our test molecules r²SCAN's 2p shifts of Al, Si, P and S were on average 6 to 7% larger than all-electron PySCF's, by up to 0.6 eV, and some metals' were off by as large a share or more. A small shift whose initial- and final-state parts nearly cancel can be off by a larger one. A member with unlike atoms of an element gives the sort that its note names. Unless the quantity names an element, that atom can be of another element from one member to the next, as the one that binds comes first. Outside metals each face has its own zero, its vacuum level, so a change of binding energy between faces includes that of their potentials, and spectra wouldn't show it as it stands. Members can differ in their site and coverage, and their own records have the known errors."], "members": [{"member": "MgCp2", "note": "1s of C in MgCp2, bonded to H, 2 C and Mg; its own record has a doubt; its sort is unchecked against measurements", "r²SCAN": 286.79, "HSE06": 286.8, "PBEsol": 286.94}, {"member": "RuCp2", "note": "1s of C in RuCp2 (which has no bond to the surface), bonded to H, 2 C and Ru; its sort is unchecked against measurements", "r²SCAN": 289.22, "HSE06": 289.29, "PBEsol": 289.32}], "agreement": {"margin": 0.1, "all methods": {"on_each_member's_sign": {"agree": 2, "disagree": 0}, "on_each_pair's_order": {"agree": 1, "disagree": 0}}, "HSE06 against r²SCAN": {"on_each_member's_sign": {"agree": 2, "disagree": 0}, "on_each_pair's_order": {"agree": 1, "disagree": 0}, "mean_difference": 0.04, "mean_absolute_difference_as_percent_of_the_mean_size": 0.0, "mean_absolute_difference_in_changes_between_members_as_percent_of_their_mean_size": 2.5}, "PBEsol against r²SCAN": {"on_each_member's_sign": {"agree": 2, "disagree": 0}, "on_each_pair's_order": {"agree": 1, "disagree": 0}, "mean_difference": 0.125, "mean_absolute_difference_as_percent_of_the_mean_size": 0.0, "mean_absolute_difference_in_changes_between_members_as_percent_of_their_mean_size": 2.1}}}]}